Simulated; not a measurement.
{"formula": "Na5Ce3S8", "space_group": "R-3m", "property": "relaxed structure and formation energy", "method": {"name": "r²SCAN", "program": "dft", "known_error": "On compounds other than oxides and halides in our tests, it missed measured formation enthalpies by 0.06 eV per atom and volumes by 1.6% on average. Its competing phases and elements may have used any of our builds. Put on one zero, their energies agreed within 0.13 meV per atom in nine of ten, but about one magnetic run in fifty ended in another state."}, "notes": ["A learned potential took the relaxation's first steps, and DFT finished it. No distortion of lower symmetry was looked for, except any that an order of spins or orbitals brings, so the crystal may be unstable against one.", "The hull is built from a list of measured and predicted phases of these elements, in the same method. Most of those were relaxed by a learned potential and then loosely by DFT, which in a few left the potential's cell as it was.", "A label such as Na1 counts that element's sites, in the structure's order.", "The formation energy is relative to bcc Na, fcc Ce and orthorhombic S₈.", "Our list of phases has no other structure of this formula, so none was compared.", "r²SCAN leaves the 4f electron of trivalent Ce at the Fermi level, which can make an insulator a metal. A partly filled 4f shell has several states in r²SCAN, and a calculation can end in one that is up to 0.1 eV per atom above the lowest.", "r²SCAN can give a metal moments that are too large, or that the real one lacks, and can choose the wrong order.", "The moment on Ce is the spin alone, without the orbital moment, which opposes the spin and is usually larger."], "caution": "Some of these results are doubtful; see the notes after them.", "structure": {"cell": {"a": 8.166, "c": 19.667}, "sites": [["Na", "3a", 0, 0, 0], ["Na", "3b", 0, 0, 0.5], ["Na", "9d", 0.5, 0, 0.5], ["Ce", "9e", 0.5, 0, 0], ["S", "6c", 0, 0, 0.2548], ["S", "18h", 0.1593, 0.8407, 0.5906]], "relaxed_in": "r²SCAN", "before_relaxation": {"source": "a calculated one from the Alexandria database", "space_group": "R-3m", "cell": {"a": 8.197, "c": 19.753}, "sites": [["Na", "3a", 0, 0, 0], ["Na", "3b", 0, 0, 0.5], ["Na", "9d", 0.5, 0, 0.5], ["Ce", "9e", 0.5, 0, 0], ["S", "6c", 0, 0, 0.2556], ["S", "18h", 0.1589, 0.8411, 0.5911]]}}, "values": {"formation_energy_eV_per_atom": -1.857, "energy_above_hull_meV_per_atom": 13, "cohesive_energy_eV_per_atom": 4.42, "band_gap_eV": 0.0, "states_at_fermi_level_per_eV_per_atom": 0.88, "unenhanced_sommerfeld_coefficient_mJ_per_K2_per_mol_of_atoms": 2.06, "density_g_per_cm3": 3.47, "volume_Å3_per_atom": 23.66, "magnetic_order": "antiferromagnetic", "kind_of_order_is_decided_in_this_method": false, "net_moment_μB_per_formula_unit": 0.0, "dimensions_of_bonding": 3, "is_polar": false, "nearest_neighbours_Å": {"Ce–S": 2.75, "Na–S": 2.87}, "neighbours": {"Na1": "6 S at 2.88 Å [NaS₆ octahedron, angles 85 to 95°]", "Na2": "6 S at 2.87 Å [NaS₆ octahedron, angles 86 to 94°]", "Na3": "6 S (2 at 2.93 and 4 at 3.00 Å) [NaS₆ octahedron]", "Ce": "6 S (4 at 2.75 and 2 at 2.82 Å) [CeS₆ octahedron, angles 86 to 94°]", "S1": "3 Ce at 2.82 Å and 3 Na at 2.93 Å", "S2": "2 Ce at 2.75 Å and 4 Na (1 at 2.87, 1 at 2.88 and 2 at 3.00 Å)"}, "lowest_mixture_of_other_formulas": [{"formula": "Na2CeS3", "space_group": "C2/m", "share_of_atoms": 0.75, "formation_energy_eV_per_atom": -1.796, "structure_is_by_analogy": true}, {"formula": "NaCeS2", "space_group": "R-3m", "share_of_atoms": 0.25, "formation_energy_eV_per_atom": -2.094, "structure_is_from": "the Materials Project"}], "energy_above_that_mixture_meV_per_atom": 13}, "notes_on_the_results": {"notes": ["The states at the Fermi level are averaged over about 0.1 eV. Its bands overlap so little that this average may be what gives it most of them, so they and the Sommerfeld coefficient are only rough.", "Through their 6 S, Na1 and Na2 each share edges with 6 Na and 6 Ce, and corners with 6 Na (Na–S–Na 173°). Through its 6 S, Na3 shares edges with 8 Na and 4 Ce, and corners with 6 Ce. Through its 6 S, Ce shares edges with 8 Na and 4 Ce, and corners with 6 Na.", "The relaxed crystal is itself among the listed phases, one from Alexandria.", "The magnetic order is undecided, since the lowest states are too close to rank with confidence.", "Any gap is under 0.05 eV, as the valence and conduction bands touch or nearly do. They are at most 0.01 eV apart."]}, "run_times": {"relaxation_and_ground_state": ["The learned potential PET-MAD, first guess at the structure, which DFT may not use (16 atoms): 13 s on 4 vCPUs (AMD EPYC).", "r²SCAN single point, 2 runs (16 atoms): 9 s (5×5×5 k-mesh, light settings) and 12 s (3×3×3 k-mesh, spin-polarised) on 4 vCPUs (AMD EPYC).", "r²SCAN single point, 8 runs (spin-polarised): from 15 s (16 atoms, 128 k-points, light settings) to 31 s (32 atoms, 64 k-points, light settings) on 16 vCPUs, summing to 2.7 min.", "r²SCAN relaxation (16 atoms, 5×5×5 k-mesh, spin-polarised, 5 steps): 15 s on 16 vCPUs (AMD EPYC).", "r²SCAN single point (16 atoms, 6×6×6 k-mesh, spin-polarised): 27 s on 16 vCPUs (AMD EPYC).", "r²SCAN single point with band energies (32 atoms, 108 k-points, bands at 36 k-points, spin-polarised): 59 s on 16 vCPUs (Intel Xeon).", "Together these used 72 vCPU-minutes."]}}